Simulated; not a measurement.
{"formula": "AlHTe", "space_group": "P1", "property": "band gap", "method": {"name": "HSE06, without phonons or spin–orbit coupling, but for the values that name the coupling", "program": "dft", "known_error": "In our tests on 150 semiconductors to which it gave 1 to 4 eV, HSE06 missed the measured gap by 0.3 eV on average, and was up to about 1 eV too narrow in ionic ones."}, "notes": ["HSE06's band edges were sought on its k-mesh, at points where the ground state's bands lie at or near their edges, and where its own levels pointed to a narrower gap. So a place that symmetry doesn't fix is usually taken from those bands, and is only rough.", "The change that spin–orbit coupling makes to the gap is from HSE06 made self-consistent with it.", "In our tests on 16 gaps under 4 eV, HSE06 with the coupling was 0.2 eV narrower than measured on average, and it can be 1 eV narrower in an ionic crystal.", "Coordinates of k are in the reciprocal axes of the conventional cell."], "values": {"band_gap_eV": 2.3, "gap_type": "indirect", "valence_top_at": "near k = (0.07, −0.07, 0)", "conduction_bottom_at": "zone-boundary point k = (0, 0.5, 0)", "least_direct_gap_eV": 3.09, "least_direct_gap_at": "near k = (0.28, 0, 0.49)", "band_gap_with_spin_orbit_eV": 2.17, "least_direct_gap_with_spin_orbit_eV": 3.06}, "structure": {"cell": {"a": 4.078, "b": 4.078, "c": 10.909, "alpha": 90.22, "beta": 89.99, "gamma": 120}, "sites": [["Al", "1a", 0, 0, 0], ["Al", "1a", 0.0013, 0.0028, 0.2349], ["H", "1a", 0.0371, 0.0873, 0.6271], ["H", "1a", 0.9454, 0.8854, 0.6073], ["Te", "1a", 0.6661, 0.332, 0.8839], ["Te", "1a", 0.6687, 0.3376, 0.3511]], "relaxed_in": "r²SCAN+rVV10", "starting_structure": "a calculated one from the Open Quantum Materials Database"}, "ground_state": {"method": "r²SCAN+rVV10", "program": "dft", "energy_above_hull_meV_per_atom": 48, "band_gap_eV": 1.89, "band_gap_with_spin_orbit_eV": 1.76, "magnetic_order": "none"}, "notes_on_the_results": {"notes": ["The remaining notes are on the crystal's structure and ground state.", "The crystal's structure is within 0.1 Å of space group Cm."]}, "run_times": {"this_property": ["HSE06 single point with band energies, 2 runs (6 atoms): 5 s (24 k-points, bands at 4 k-points) and 16 s (72 k-points, bands at 8 k-points) on 16 vCPUs (Intel Xeon).", "HSE06+SOC single point with band energies (6 atoms, 24 k-points, bands at 4 k-points): 37 s on 16 vCPUs (Intel Xeon).", "Together these used 15 vCPU-minutes."]}}